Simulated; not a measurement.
{"formula": "C", "crystal": "diamond", "space_group": "Fd-3m", "property": "how much a point defect lowers the lattice thermal conductivity", "of": {"defect": "H on C's site", "site": "8a (0.125, 0.125, 0.125)", "charge": -2, "unpaired_electrons": 1, "masses_amu": {"H": 1.0, "C": 12.0}, "1e20_per_cm3_as_percent_of_the_atoms": 0.056}, "method": {"programs": "VASP 6.6.1, with our own scripts for the relaxations and force constants", "steps": ["The defect's spin and starting structure were taken from a separate search of ours in VASP, among several structures. By that search's energies in r²SCAN, set against HSE06's band edges, this is its stable charge for Fermi levels from 4.49 to 5.3 eV above the valence-band top, in a gap of 5.3 eV.", "The aim was to relax it in r²SCAN in supercells of 64 and 216 sites, and in HSE06 and PBEsol in 64, in a uniform background charge, and to take its force constants from moving the nearby atoms by ±0.02 Å, for its scattering of phonons. The runs have a cutoff of 420 eV and one k-point, away from Γ, but for r²SCAN's relaxation in the small supercell, which has 4 symmetric ones."], "sites_in_the_supercells": {"small": 64, "large": 216}}, "no_result": "Relaxed in r²SCAN, in the small supercell with 4 symmetric k-points, its highest filled level lies only 0.04 eV below the lowest empty one of that spin. Its vibrations would then mix those levels, which force constants don't describe.", "structure": {"host": {"cell_in_Å": {"r²SCAN": {"a": 3.561}, "HSE06": {"a": 3.543}, "PBEsol": {"a": 3.555}}, "sites_in_r²SCAN": [["C", "8a", 0.125, 0.125, 0.125]], "origin_choice": 2, "starting_structure": "a measured one from the Crystallography Open Database"}}, "notes": ["VASP prints its BRMIX warning once in a charged cell's first, rough run, since that starts from neutral atoms' density. That one is harmless."], "run_times": ["r²SCAN relaxation in VASP (64 atoms): 347 s on 32 vCPUs (Intel Xeon)."]}